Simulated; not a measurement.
{"formula": "NaLiZnP2O7", "space_group": "C222_1", "property": "refractive index and optical absorption", "method": {"name": "r²SCAN by independent particles, moved to HSE06's gap, without excitons, local fields, phonons or spin–orbit coupling", "program": "dft", "known_error": "In our tests on 54 crystals with direct gaps over 1.2 eV, it missed the refractive index measured below the gap by 3% on average, while Abbe numbers were about a quarter too high, and absorption near the edge was often only half the measured."}, "notes": ["The onsets share the error of HSE06's gap. In our tests on 19 crystals other than halides to which it gave over 6 eV, HSE06 missed the measured gap, mostly an edge of absorption, by 0.65 eV on average, and was usually too narrow.", "The remaining notes are on the crystal's structure and ground state.", "The gap in r²SCAN is typically 20 to 30% too narrow, by our tests."], "structure": {"cell": {"a": 7.617, "b": 12.421, "c": 6.238}, "sites": [["Na", "4a", 0.2553, 0, 0], ["Li", "4b", 0, 0.213, 0.25], ["Zn", "4b", 0, 0.7842, 0.25], ["P", "8c", 0.1942, 0.3837, 0.9954], ["O", "4a", 0.5942, 0, 0], ["O", "8c", 0.0403, 0.3042, 0.0031], ["O", "8c", 0.2015, 0.1235, 0.292], ["O", "8c", 0.1985, 0.1202, 0.7019]], "relaxed_in": "r²SCAN", "starting_structure": "a calculated one from the Materials Project"}, "values": {"refractive_index_at_long_wavelengths": 1.56, "electronic_permittivity": 2.42, "refractive_index_at_589_nm": 1.57, "refractive_index_at_589_nm_by_polarisation": {"along a": 1.57, "along b": 1.56, "along c": 1.57}, "birefringence_at_long_wavelengths": 0.016, "birefringence_at_589_nm": 0.016, "abbe_number": 78, "onset_of_direct_absorption_at_1_per_μm_eV": 7.25, "onset_above_band_gap_eV": 0.86, "onset_of_direct_absorption_at_10_per_μm_eV": 7.99, "direct_absorption_at_589_nm_per_μm": 0, "efficiency_of_an_ideal_solar_cell_0.5_μm_thick_by_direct_absorption_percent": 0.0}, "ground_state": {"method": "r²SCAN", "program": "dft", "energy_above_hull_meV_per_atom": 0, "magnetic_order": "none"}, "notes_on_the_results": {"notes": ["Every transition is moved up by 1.28 eV, which makes the least direct gap 6.39 eV, as in HSE06. That is also its band gap.", "The transition across r²SCAN's least direct gap, at Γ, is weak: its Kane energy 2|p|²/m is 0.05 eV, as a mean over polarisations (0.14 along a, 0.00 along b and 0.00 along c). The first transition at that point whose mean Kane energy is 1 eV or more lies 0.96 eV higher.", "Direct absorption that is under 1 per μm, but can still matter in a thick piece, begins at the least direct gap of 6.39 eV.", "Some polarisation reaches 1 per μm at 7.20 eV, and at 7.29 eV all of them do, a spread of 0.09 eV. By axis, it is first reached at 7.29 eV along a, 7.26 eV along b and 7.20 eV along c."]}, "run_times": {"this_property": ["HSE06 single point with band energies (24 atoms, 3×3×3 k-mesh, bands at 5 k-points): 21 s on 16 vCPUs (AMD EPYC).", "r²SCAN single point with independent-particle optics (24 atoms, 72 k-points, 36-point k-mesh for the optics, 143 bands, k·p interpolation between the k-points): 65 s on 4 vCPUs (AMD EPYC).", "r²SCAN single point with independent-particle optics (24 atoms, 72 k-points, 1 k-point for the optics, 43 empty bands): 33 s on 4 vCPUs (AMD EPYC).", "Together these used 12 vCPU-minutes."]}}